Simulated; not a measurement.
{"material": "TiH₂ on Si(001)", "family": "metallic compounds on silicon and germanium", "design": {"semiconductor": "Si", "face": "(001)", "contact": "TiH2"}, "name": "TiH₂ on Si(001)", "semiconductor": "Si", "semiconductor_face": "(001)", "contact": "TiH2", "contact_structure": "relaxed from COD 2310984", "contact_space_group": "I4/mmm", "spin": "none, so any magnetic order is left out", "terminating_element": null, "segregated_element": null, "method": "Periodic cells of alternating semiconductor and contact, each with two interfaces and its own orientation of the contact, which takes the strain. The learned potential PET-MAD chose each cell's endings and arrangement. Our DFT code then relaxed all but the semiconductor's middle in r²SCAN (PAW, 480 eV). A barrier joins r²SCAN's Fermi level to the bulk's HSE06 band edges through the electrostatic potential in that middle, with spin–orbit coupling in the valence edge. It and the interface energy are means of the cell's two interfaces. The interface energy is against the bulk semiconductor and the strained contact, whose strain energy is the learned potential's, at the chemical potentials given, which are in the middle of any range that is left free, and against the pure element for any added atoms. That with no reservoir has each cell at the potentials that favour it least, of those that the two crystals allow. A relaxation has settled once its forces are under 0.12 eV/Å and the next step promises under 0.03 eV, or once they are under 0.35 eV/Å and two steps have gained under 0.03 eV.", "check_against_measurements": {"summary": "This method failed its comparison with measurements on such contacts. Against published barriers of 12 compound contacts on Si and Ge, half of them sputtered nitrides and most with one reading, it was 0.30 eV off (root mean square). The difference between two contacts was 0.36 eV off, which is worse than the 0.26 eV of predicting none, and had the right sign in only 7 of 18 pairs that differ by 0.2 eV or more. Three of the nitrides, including the worst miss, had an amorphous layer at the interface, which the calculation lacks, but it fails without them too. SiGe and interface energies are unchecked. So these values are this method's, and aren't known to be a real contact's.", "properties": {}}, "notes": ["every interface is clean and at 0 K; the search lets the outer 3 to 4 Å of each crystal mix, which for a reactive metal can take up most or all of the contact, as that may be only 11 Å thick", "the search is short and can miss the lowest arrangement, and the barriers have no image lowering or band bending", "the k-mesh is shifted to leave out the zone's centre, so states at a band's very edge aren't sampled; a negative barrier means that the Fermi level lies in the band, and its size is rough", "VASP supplied the band edges' small steps from the k-mesh to the true extrema, and the spin–orbit shift"], "caution": "Some of these results are doubtful; see the notes after them.", "electron_barrier_eV": 0.28, "hole_barrier_eV": 0.84, "hse06_band_gap_eV": 1.12, "interface_energy_J_per_m2": 1.23, "interface_energy_with_no_reservoir_J_per_m2": 1.83, "values_are": "means over the cells", "cells_without_a_result": 0, "barrier_standard_error_eV": 0.1, "barrier_standard_error_is": "from the difference between a cell's two interfaces", "chemical_potentials_against_the_elements_eV": {"Si": 0.0, "Ti": -0.82, "H": -0.41}, "cells": [{"contact_face": "(101)", "contact_strains_percent": [3.5, 2.1], "area_angstrom2": 44.4, "formula": "H47Si51Ti26", "electron_barrier_eV": 0.25, "hole_barrier_eV": 0.87, "interface_energy_J_per_m2": 1.23, "rough_electron_barriers_at_the_semiconductors_upper_and_lower_faces_from_the_field_in_its_middle_eV": [0.5, 0.0], "depth_of_the_deepest_atom_whose_bonding_differs_from_the_bulks_angstrom": 4.1, "k_mesh": [6, 4, 1], "largest_force_eV_per_angstrom": 0.101, "relaxation_settled": true, "thickest_mixed_layer_angstrom": 0.6, "contact_atoms": 73, "contact_atoms_over_3.6_angstrom_from_the_semiconductors": 45, "structure_from_the_learned_potential": {"lattice_angstrom": [[3.846, 3.846, 0.0], [-7.693, 3.846, 0.0], [4.1, 0.724, 35.475]], "species": ["Ti", "Ti", "Ti", "Ti", "Ti", "H", "H", "H", "H", "H", "H", "H", "H", "H", "H", "Ti", "Ti", "Ti", "Ti", "Ti", "H", "H", "H", "Si", "Si", "Si", "Ti", "Si", "Si", "Si", "Si", "Si", "Si", "Si", "Si", "Si", "Si", "Si", "Si", "Si", "Si", "Si", "Si", "Si", "Si", "Si", "Si", "Si", "Si", "Si", "Si", "Si", "Si", "Si", "Si", "Si", "Si", "Si", "Si", "Si", "Si", "Si", "Si", "Si", "Si", "Si", "Si", "Si", "Si", "Si", "Si", "Si", "Si", "Si", "Si", "H", "H", "H", "H", "Ti", "Ti", "Ti", "Ti", "Ti", "H", "H", "H", "H", "H", "H", "H", "H", "H", "H", "Ti", "Ti", "Ti", "Ti", "Ti", "H", "H", "H", "H", "H", "H", "H", "H", "H", "H", "Ti", "Ti", "Ti", "Ti", "Ti", "H", "H", "H", "H", "H", "H", "H", "H", "H", "H"], "cartesian_positions_angstrom": [[1.123, 1.611, -14.553], [1.892, 4.729, -14.515], [-3.481, 6.206, -14.498], [-1.226, 3.938, -14.441], [-4.277, 3.119, -14.417], [0.585, 3.406, -14.013], [-0.17, 0.313, -13.949], [-4.789, 4.916, -13.902], [-2.491, 2.626, -13.8], [-1.736, 5.696, -13.759], [1.104, 1.622, -12.662], [-3.49, 6.196, -12.623], [1.939, 4.726, -12.595], [-1.229, 3.936, -12.515], [-4.26, 3.071, -12.513], [0.6, 3.453, -12.157], [-0.144, 0.28, -12.039], [-4.815, 4.926, -11.996], [-2.449, 2.557, -11.841], [-1.76, 5.718, -11.746], [2.325, 2.896, -11.607], [-6.081, 3.677, -11.464], [-3.081, 4.237, -11.274], [-0.028, 2.078, -10.14], [0.097, 4.942, -10.142], [-3.864, 6.413, -10.002], [-3.775, 3.838, -9.537], [-1.839, 5.737, -8.917], [-1.931, 1.918, -8.855], [1.895, 1.909, -8.813], [-5.729, 3.819, -7.484], [-1.971, 3.844, -7.476], [1.934, 3.841, -7.47], [-3.851, 3.849, -6.087], [3.856, 3.841, -6.13], [-0.001, 3.849, -6.137], [-3.846, 5.77, -4.76], [0.0, 1.923, -4.76], [0.0, 5.77, -4.76], [-1.923, 1.923, -3.4], [-1.923, 5.77, -3.4], [1.923, 1.923, -3.4], [-1.923, 3.846, -2.04], [-5.77, 3.846, -2.04], [1.923, 3.846, -2.04], [3.846, 3.846, -0.68], [0.0, 3.846, -0.68], [-3.846, 3.846, -0.68], [0.0, 1.923, 0.68], [0.0, 5.77, 0.68], [-3.846, 5.77, 0.68], [-1.923, 5.77, 2.04], [1.923, 1.923, 2.04], [-1.923, 1.923, 2.04], [-5.77, 3.846, 3.4], [1.923, 3.846, 3.4], [-1.923, 3.846, 3.4], [0.0, 3.846, 4.76], [-3.846, 3.846, 4.76], [0.0, 0.0, 4.76], [-0.022, 5.762, 6.12], [-3.842, 5.776, 6.138], [0.014, 1.923, 6.117], [-1.928, 1.873, 7.437], [1.926, 1.984, 7.506], [-1.928, 5.742, 7.523], [-5.791, 3.89, 8.808], [-1.919, 3.728, 8.822], [1.896, 3.905, 8.924], [-3.853, 3.762, 10.139], [0.018, 0.085, 10.221], [-0.065, 3.812, 10.294], [-3.435, 5.736, 11.312], [-0.831, 5.773, 11.405], [0.46, 1.927, 11.671], [-2.584, 1.376, 12.883], [-4.984, 3.747, 13.008], [-1.906, 4.398, 13.08], [-4.153, 6.88, 13.17], [-0.102, 3.93, 13.353], [-3.214, 3.129, 13.453], [-5.378, 5.526, 13.508], [-2.358, 6.239, 13.579], [-0.903, 0.877, 13.652], [1.631, 3.395, 14.098], [-1.395, 2.671, 14.114], [-6.742, 4.263, 14.146], [-0.585, 5.684, 14.162], [-3.669, 4.935, 14.163], [-0.106, 3.948, 15.347], [-3.174, 3.175, 15.368], [-5.466, 5.503, 15.423], [-2.407, 6.267, 15.485], [-0.859, 0.887, 15.504], [-1.396, 2.678, 16.02], [1.655, 3.426, 16.029], [-0.61, 5.722, 16.029], [-3.694, 4.959, 16.053], [-6.761, 4.212, 16.057], [0.376, 2.137, 16.624], [-4.237, 6.748, 16.607], [-1.918, 4.438, 16.613], [1.159, 5.209, 16.618], [-4.986, 3.655, 16.611], [-1.412, 2.632, 17.929], [1.66, 3.408, 17.93], [-3.708, 4.954, 17.943], [-0.634, 5.712, 17.932], [-6.792, 4.185, 17.947], [-1.928, 4.413, 18.508], [1.136, 5.18, 18.518], [-4.251, 6.739, 18.498], [-5.007, 3.655, 18.501], [0.358, 2.112, 18.524], [-0.159, 3.885, 19.13], [-0.933, 0.814, 19.119], [-2.462, 6.198, 19.046], [-3.23, 3.116, 19.082], [-5.545, 5.433, 19.074], [-1.933, 4.386, 20.406], [1.108, 5.148, 20.424], [-4.256, 6.741, 20.395], [-5.007, 3.648, 20.395], [0.346, 2.092, 20.422]]}, "structure_relaxed_in_r2scan": {"lattice_angstrom": [[3.846, 3.846, 0.0], [-7.693, 3.846, 0.0], [4.085, 0.69, 35.403]], "species": ["Ti", "Ti", "Ti", "Ti", "Ti", "H", "H", "H", "H", "H", "H", "H", "H", "H", "H", "Ti", "Ti", "Ti", "Ti", "Ti", "H", "H", "H", "Si", "Si", "Si", "Ti", "Si", "Si", "Si", "Si", "Si", "Si", "Si", "Si", "Si", "Si", "Si", "Si", "Si", "Si", "Si", "Si", "Si", "Si", "Si", "Si", "Si", "Si", "Si", "Si", "Si", "Si", "Si", "Si", "Si", "Si", "Si", "Si", "Si", "Si", "Si", "Si", "Si", "Si", "Si", "Si", "Si", "Si", "Si", "Si", "Si", "Si", "Si", "Si", "H", "H", "H", "H", "Ti", "Ti", "Ti", "Ti", "Ti", "H", "H", "H", "H", "H", "H", "H", "H", "H", "H", "Ti", "Ti", "Ti", "Ti", "Ti", "H", "H", "H", "H", "H", "H", "H", "H", "H", "H", "Ti", "Ti", "Ti", "Ti", "Ti", "H", "H", "H", "H", "H", "H", "H", "H", "H", "H"], "cartesian_positions_angstrom": [[1.122, 1.629, -14.528], [1.895, 4.747, -14.478], [-3.497, 6.225, -14.473], [-1.231, 3.956, -14.418], [-4.297, 3.131, -14.401], [0.591, 3.428, -13.995], [-0.166, 0.325, -13.94], [-4.796, 4.924, -13.872], [-2.506, 2.655, -13.772], [-1.753, 5.708, -13.753], [1.079, 1.618, -12.654], [-3.498, 6.168, -12.611], [1.934, 4.741, -12.55], [-1.236, 3.953, -12.478], [-4.28, 3.105, -12.508], [0.599, 3.462, -12.163], [-0.13, 0.234, -12.058], [-4.83, 4.929, -11.974], [-2.502, 2.596, -11.814], [-1.786, 5.752, -11.704], [2.316, 2.906, -11.543], [-6.09, 3.712, -11.34], [-3.085, 4.285, -11.256], [-0.006, 2.021, -10.166], [0.099, 4.89, -10.143], [-3.844, 6.451, -9.954], [-3.801, 3.814, -9.56], [-1.821, 5.695, -8.949], [-1.931, 1.931, -8.882], [1.904, 1.88, -8.807], [-5.744, 3.798, -7.482], [-1.94, 3.824, -7.466], [1.928, 3.844, -7.495], [-3.845, 3.847, -6.101], [3.849, 3.835, -6.135], [0.007, 3.852, -6.129], [-3.846, 5.77, -4.76], [0.0, 1.923, -4.76], [0.0, 5.77, -4.76], [-1.923, 1.923, -3.4], [-1.923, 5.77, -3.4], [1.923, 1.923, -3.4], [-1.923, 3.846, -2.04], [-5.77, 3.846, -2.04], [1.923, 3.846, -2.04], [3.846, 3.846, -0.68], [0.0, 3.846, -0.68], [-3.846, 3.846, -0.68], [0.0, 1.923, 0.68], [0.0, 5.77, 0.68], [-3.846, 5.77, 0.68], [-1.923, 5.77, 2.04], [1.923, 1.923, 2.04], [-1.923, 1.923, 2.04], [-5.77, 3.846, 3.4], [1.923, 3.846, 3.4], [-1.923, 3.846, 3.4], [0.0, 3.846, 4.76], [-3.846, 3.846, 4.76], [0.0, 0.0, 4.76], [-0.023, 5.763, 6.124], [-3.84, 5.774, 6.14], [0.017, 1.919, 6.114], [-1.922, 1.873, 7.435], [1.924, 1.98, 7.504], [-1.926, 5.735, 7.535], [-5.796, 3.887, 8.815], [-1.902, 3.72, 8.835], [1.887, 3.902, 8.922], [-3.842, 3.763, 10.14], [0.007, 0.099, 10.236], [-0.051, 3.787, 10.322], [-3.415, 5.742, 11.304], [-0.837, 5.772, 11.402], [0.535, 1.91, 11.707], [-2.56, 1.388, 12.865], [-4.988, 3.76, 12.961], [-1.887, 4.405, 13.008], [-4.148, 6.904, 13.1], [-0.092, 3.958, 13.365], [-3.214, 3.144, 13.471], [-5.339, 5.533, 13.531], [-2.334, 6.267, 13.569], [-0.892, 0.879, 13.697], [1.642, 3.398, 14.102], [-1.383, 2.682, 14.107], [-6.731, 4.266, 14.155], [-0.595, 5.7, 14.166], [-3.629, 4.955, 14.152], [-0.107, 3.96, 15.352], [-3.169, 3.19, 15.386], [-5.476, 5.508, 15.437], [-2.398, 6.278, 15.465], [-0.866, 0.885, 15.522], [-1.392, 2.685, 16.027], [1.655, 3.437, 16.041], [-0.61, 5.74, 16.024], [-3.69, 4.985, 16.044], [-6.762, 4.218, 16.071], [0.374, 2.143, 16.62], [-4.234, 6.761, 16.611], [-1.917, 4.454, 16.586], [1.154, 5.22, 16.615], [-4.98, 3.677, 16.59], [-1.424, 2.629, 17.918], [1.65, 3.413, 17.926], [-3.72, 4.957, 17.916], [-0.646, 5.718, 17.91], [-6.809, 4.186, 17.94], [-1.941, 4.415, 18.48], [1.125, 5.183, 18.512], [-4.265, 6.735, 18.487], [-5.017, 3.658, 18.471], [0.351, 2.119, 18.511], [-0.173, 3.891, 19.098], [-0.939, 0.816, 19.094], [-2.47, 6.205, 19.018], [-3.242, 3.123, 19.054], [-5.556, 5.431, 19.056], [-1.961, 4.369, 20.371], [1.085, 5.132, 20.411], [-4.276, 6.729, 20.369], [-5.04, 3.635, 20.354], [0.328, 2.081, 20.397]]}}, {"contact_face": "(101)", "contact_strains_percent": [6.9, -1.1], "area_angstrom2": 44.4, "formula": "H47Si51Ti26", "electron_barrier_eV": 0.28, "hole_barrier_eV": 0.84, "interface_energy_J_per_m2": 1.2, "rough_electron_barriers_at_the_semiconductors_upper_and_lower_faces_from_the_field_in_its_middle_eV": [0.04, 0.52], "k_mesh": [6, 4, 1], "largest_force_eV_per_angstrom": 0.115, "relaxation_settled": true, "thickest_mixed_layer_angstrom": 0.6, "contact_atoms": 73, "contact_atoms_over_3.6_angstrom_from_the_semiconductors": 45, "structure_from_the_learned_potential": {"lattice_angstrom": [[3.846, 3.846, 0.0], [-7.693, 3.846, 0.0], [0.013, -2.799, 35.456]], "species": ["Ti", "Ti", "Ti", "Ti", "Ti", "H", "H", "H", "H", "H", "H", "H", "H", "H", "H", "Ti", "Ti", "Ti", "Ti", "Ti", "H", "H", "H", "H", "Si", "Si", "Si", "Si", "Si", "Si", "Si", "Si", "Si", "Si", "Si", "Si", "Si", "Si", "Si", "Si", "Si", "Si", "Si", "Si", "Si", "Si", "Si", "Si", "Si", "Si", "Si", "Si", "Si", "Si", "Si", "Si", "Si", "Si", "Si", "Si", "Si", "Si", "Si", "Si", "Si", "Si", "Si", "Si", "Si", "Si", "Si", "Si", "Ti", "Si", "Si", "Si", "H", "H", "H", "Ti", "Ti", "Ti", "Ti", "Ti", "H", "H", "H", "H", "H", "H", "H", "H", "H", "H", "Ti", "Ti", "Ti", "Ti", "Ti", "H", "H", "H", "H", "H", "H", "H", "H", "H", "H", "Ti", "Ti", "Ti", "Ti", "Ti", "H", "H", "H", "H", "H", "H", "H", "H", "H", "H"], "cartesian_positions_angstrom": [[-3.065, 5.609, -14.692], [-6.167, 4.826, -14.688], [2.304, 4.103, -14.654], [-3.829, 2.525, -14.666], [-0.791, 3.31, -14.65], [-4.372, 4.322, -14.119], [1.0, 2.77, -14.136], [-3.61, 7.379, -14.056], [-1.28, 5.091, -14.003], [-2.056, 2.02, -13.976], [-3.028, 5.587, -12.8], [-3.781, 2.5, -12.798], [-6.203, 4.816, -12.778], [-0.764, 3.309, -12.744], [2.36, 4.137, -12.72], [1.034, 2.827, -12.288], [-4.328, 4.277, -12.213], [-3.61, 7.3, -12.141], [-1.22, 5.127, -12.089], [-2.022, 2.02, -11.978], [-4.965, 6.075, -11.828], [-2.493, 3.822, -11.721], [-5.679, 3.054, -11.651], [0.531, 4.502, -11.518], [-0.001, 1.458, -10.302], [-3.86, 2.757, -10.037], [-3.822, 5.372, -9.95], [-1.89, 1.987, -8.938], [1.833, 1.906, -8.847], [-1.846, 5.777, -8.772], [1.865, 3.88, -7.56], [-1.817, 3.838, -7.463], [-5.808, 3.868, -7.436], [-3.818, 3.849, -6.146], [3.789, 3.846, -6.138], [0.043, 3.846, -6.089], [-3.846, 5.77, -4.76], [0.0, 1.923, -4.76], [0.0, 5.77, -4.76], [-1.923, 1.923, -3.4], [-1.923, 5.77, -3.4], [1.923, 1.923, -3.4], [-1.923, 3.846, -2.04], [-5.77, 3.846, -2.04], [1.923, 3.846, -2.04], [3.846, 3.846, -0.68], [0.0, 3.846, -0.68], [-3.846, 3.846, -0.68], [0.0, 1.923, 0.68], [0.0, 5.77, 0.68], [-3.846, 5.77, 0.68], [-1.923, 5.77, 2.04], [1.923, 1.923, 2.04], [-1.923, 1.923, 2.04], [-5.77, 3.846, 3.4], [1.923, 3.846, 3.4], [-1.923, 3.846, 3.4], [0.0, 3.846, 4.76], [-3.846, 3.846, 4.76], [0.0, 0.0, 4.76], [-0.022, 5.767, 6.11], [-3.849, 5.766, 6.133], [0.016, 1.928, 6.118], [-1.932, 1.927, 7.428], [-1.923, 5.761, 7.494], [-5.77, 5.768, 7.502], [-5.766, 3.834, 8.833], [1.925, 3.9, 8.823], [-1.901, 3.799, 8.833], [-3.829, 3.876, 10.174], [-7.695, 3.85, 10.209], [0.028, 3.766, 10.255], [-1.918, 1.852, 10.88], [-0.653, 5.779, 11.343], [0.813, 1.828, 11.488], [-3.988, 5.798, 11.5], [-2.322, 1.165, 12.613], [-1.761, 4.17, 12.809], [-4.83, 3.458, 12.943], [0.047, 3.691, 13.089], [-0.644, 0.535, 13.194], [-3.014, 2.901, 13.326], [-2.206, 5.925, 13.392], [-5.383, 5.18, 13.504], [1.827, 3.164, 13.864], [-1.156, 2.345, 13.86], [-6.659, 3.839, 13.949], [-0.431, 5.42, 13.966], [-3.553, 4.675, 14.01], [0.07, 3.669, 15.105], [-0.71, 0.577, 15.153], [-2.994, 2.877, 15.237], [-2.242, 5.949, 15.301], [-5.334, 5.192, 15.364], [-1.2, 2.365, 15.763], [1.826, 3.156, 15.793], [-0.439, 5.418, 15.84], [-6.657, 3.886, 15.866], [-3.538, 4.653, 15.9], [-4.851, 3.346, 16.434], [0.549, 1.84, 16.407], [-1.74, 4.122, 16.413], [-4.097, 6.439, 16.433], [1.342, 4.926, 16.394], [-3.547, 4.65, 17.779], [1.837, 3.114, 17.708], [-0.461, 5.421, 17.738], [-6.63, 3.882, 17.756], [-1.231, 2.347, 17.691], [-1.755, 4.12, 18.309], [-4.088, 6.434, 18.327], [-2.524, 1.052, 18.299], [-4.851, 3.352, 18.331], [0.54, 1.822, 18.309], [-3.058, 2.823, 18.875], [-5.381, 5.133, 18.904], [0.027, 3.6, 18.885], [-2.297, 5.895, 18.882], [-0.754, 0.523, 18.899], [-1.751, 4.101, 20.203], [-4.084, 6.429, 20.218], [-2.535, 1.034, 20.198], [-4.846, 3.351, 20.222], [0.538, 1.8, 20.208]]}, "structure_relaxed_in_r2scan": {"lattice_angstrom": [[3.846, 3.846, 0.0], [-7.693, 3.846, 0.0], [0.034, -2.835, 35.396]], "species": ["Ti", "Ti", "Ti", "Ti", "Ti", "H", "H", "H", "H", "H", "H", "H", "H", "H", "H", "Ti", "Ti", "Ti", "Ti", "Ti", "H", "H", "H", "H", "Si", "Si", "Si", "Si", "Si", "Si", "Si", "Si", "Si", "Si", "Si", "Si", "Si", "Si", "Si", "Si", "Si", "Si", "Si", "Si", "Si", "Si", "Si", "Si", "Si", "Si", "Si", "Si", "Si", "Si", "Si", "Si", "Si", "Si", "Si", "Si", "Si", "Si", "Si", "Si", "Si", "Si", "Si", "Si", "Si", "Si", "Si", "Si", "Ti", "Si", "Si", "Si", "H", "H", "H", "Ti", "Ti", "Ti", "Ti", "Ti", "H", "H", "H", "H", "H", "H", "H", "H", "H", "H", "Ti", "Ti", "Ti", "Ti", "Ti", "H", "H", "H", "H", "H", "H", "H", "H", "H", "H", "Ti", "Ti", "Ti", "Ti", "Ti", "H", "H", "H", "H", "H", "H", "H", "H", "H", "H"], "cartesian_positions_angstrom": [[-3.09, 5.62, -14.676], [-6.174, 4.838, -14.683], [2.296, 4.113, -14.645], [-3.851, 2.543, -14.657], [-0.799, 3.322, -14.639], [-4.383, 4.329, -14.097], [1.004, 2.788, -14.138], [-3.615, 7.399, -14.058], [-1.296, 5.102, -14.015], [-2.067, 2.033, -13.974], [-3.04, 5.554, -12.784], [-3.788, 2.517, -12.798], [-6.204, 4.81, -12.775], [-0.768, 3.304, -12.727], [2.362, 4.128, -12.714], [1.041, 2.818, -12.316], [-4.345, 4.256, -12.206], [-3.619, 7.263, -12.152], [-1.226, 5.136, -12.102], [-2.042, 2.019, -11.991], [-4.986, 6.069, -11.728], [-2.488, 3.812, -11.633], [-5.688, 3.068, -11.591], [0.526, 4.486, -11.49], [0.012, 1.389, -10.335], [-3.86, 2.759, -10.038], [-3.825, 5.352, -9.939], [-1.872, 1.976, -8.956], [1.823, 1.918, -8.862], [-1.85, 5.77, -8.767], [1.872, 3.884, -7.557], [-1.811, 3.826, -7.472], [-5.811, 3.876, -7.438], [-3.817, 3.847, -6.152], [3.789, 3.849, -6.131], [0.045, 3.845, -6.087], [-3.846, 5.77, -4.76], [0.0, 1.923, -4.76], [0.0, 5.77, -4.76], [-1.923, 1.923, -3.4], [-1.923, 5.77, -3.4], [1.923, 1.923, -3.4], [-1.923, 3.846, -2.04], [-5.77, 3.846, -2.04], [1.923, 3.846, -2.04], [3.846, 3.846, -0.68], [0.0, 3.846, -0.68], [-3.846, 3.846, -0.68], [0.0, 1.923, 0.68], [0.0, 5.77, 0.68], [-3.846, 5.77, 0.68], [-1.923, 5.77, 2.04], [1.923, 1.923, 2.04], [-1.923, 1.923, 2.04], [-5.77, 3.846, 3.4], [1.923, 3.846, 3.4], [-1.923, 3.846, 3.4], [0.0, 3.846, 4.76], [-3.846, 3.846, 4.76], [0.0, 0.0, 4.76], [-0.005, 5.77, 6.118], [-3.843, 5.763, 6.142], [0.014, 1.926, 6.118], [-1.92, 1.924, 7.452], [-1.908, 5.766, 7.507], [-5.774, 5.764, 7.504], [-5.769, 3.84, 8.865], [1.95, 3.874, 8.829], [-1.87, 3.815, 8.845], [-3.799, 3.859, 10.172], [-7.702, 3.852, 10.251], [0.078, 3.74, 10.316], [-1.892, 1.88, 10.928], [-0.684, 5.762, 11.319], [0.888, 1.822, 11.518], [-3.969, 5.768, 11.524], [-2.362, 1.169, 12.623], [-1.791, 4.174, 12.709], [-4.831, 3.461, 12.909], [0.016, 3.72, 13.068], [-0.673, 0.583, 13.185], [-3.007, 2.914, 13.34], [-2.162, 5.904, 13.42], [-5.385, 5.178, 13.542], [1.819, 3.169, 13.848], [-1.181, 2.365, 13.875], [-6.665, 3.842, 13.923], [-0.403, 5.432, 13.976], [-3.541, 4.698, 14.022], [0.068, 3.686, 15.12], [-0.728, 0.59, 15.143], [-2.991, 2.886, 15.239], [-2.24, 5.95, 15.304], [-5.347, 5.191, 15.373], [-1.198, 2.382, 15.77], [1.82, 3.165, 15.798], [-0.445, 5.432, 15.838], [-6.666, 3.884, 15.855], [-3.544, 4.663, 15.898], [-4.855, 3.367, 16.421], [0.543, 1.846, 16.394], [-1.742, 4.137, 16.396], [-4.104, 6.449, 16.422], [1.341, 4.936, 16.373], [-3.554, 4.651, 17.759], [1.83, 3.112, 17.693], [-0.468, 5.424, 17.718], [-6.634, 3.882, 17.731], [-1.238, 2.345, 17.681], [-1.761, 4.121, 18.282], [-4.091, 6.435, 18.306], [-2.528, 1.05, 18.274], [-4.854, 3.354, 18.301], [0.535, 1.82, 18.284], [-3.06, 2.825, 18.85], [-5.381, 5.134, 18.87], [0.023, 3.601, 18.855], [-2.298, 5.9, 18.848], [-0.753, 0.525, 18.869], [-1.758, 4.079, 20.172], [-4.074, 6.411, 20.186], [-2.533, 1.012, 20.177], [-4.843, 3.327, 20.177], [0.543, 1.784, 20.176]]}}, {"contact_face": "(110)", "contact_strains_percent": [3.1, -4.8], "area_angstrom2": 74.0, "formula": "H80Si79Ti50", "electron_barrier_eV": 0.32, "hole_barrier_eV": 0.8, "interface_energy_J_per_m2": 1.3, "rough_electron_barriers_at_the_semiconductors_upper_and_lower_faces_from_the_field_in_its_middle_eV": [0.26, 0.38], "depth_of_the_deepest_atom_whose_bonding_differs_from_the_bulks_angstrom": 5.5, "k_mesh": [4, 4, 1], "largest_force_eV_per_angstrom": 0.062, "relaxation_settled": true, "thickest_mixed_layer_angstrom": 1.7, "contact_atoms": 130, "contact_atoms_over_3.6_angstrom_from_the_semiconductors": 79, "structure_from_the_learned_potential": {"lattice_angstrom": [[3.846, 7.693, 0.0], [-7.693, 3.846, 0.0], [0.22, 2.352, 34.371]], "species": ["Ti", "Ti", "Ti", "Ti", "Ti", "Ti", "Ti", "Ti", "H", "H", "H", "H", "H", "H", "H", "H", "H", "H", "H", "H", "H", "H", "H", "H", "Ti", "Ti", "Ti", "Ti", "Ti", "Ti", "Ti", "Ti", "Si", "Si", "Si", "Si", "Si", "Si", "Si", "Si", "Si", "Si", "Si", "Si", "Si", "Si", "Si", "Si", "Si", "Si", "Si", "Si", "Si", "Si", "Si", "Si", "Si", "Si", "Si", "Si", "Si", "Si", "Si", "Si", "Si", "Si", "Si", "Si", "Si", "Si", "Si", "Si", "Si", "Si", "Si", "Si", "Si", "Si", "Si", "Si", "Si", "Si", "Si", "Si", "Si", "Si", "Si", "Si", "Si", "Si", "Si", "Si", "Si", "Si", "Si", "Si", "Si", "Si", "Si", "Si", "Si", "Si", "Si", "Ti", "Si", "Ti", "Si", "Si", "Si", "Si", "Si", "Si", "Si", "Ti", "Ti", "Ti", "Ti", "Ti", "Ti", "Ti", "Ti", "H", "H", "H", "H", "H", "H", "H", "H", "H", "H", "H", "H", "H", "H", "H", "H", "Ti", "Ti", "Ti", "Ti", "Ti", "Ti", "Ti", "Ti", "H", "H", "H", "H", "H", "H", "H", "H", "H", "H", "H", "H", "H", "H", "H", "H", "Ti", "Ti", "Ti", "Ti", "Ti", "Ti", "Ti", "Ti", "H", "H", "H", "H", "H", "H", "H", "H", "H", "H", "H", "H", "H", "H", "H", "H", "Ti", "Ti", "Ti", "Ti", "Ti", "Ti", "Ti", "Ti", "H", "H", "H", "H", "H", "H", "H", "H", "H", "H", "H", "H", "H", "H", "H", "H"], "cartesian_positions_angstrom": [[-3.878, 10.539, -13.765], [0.036, 8.688, -13.764], [-4.766, 3.864, -13.732], [-2.924, 7.67, -13.733], [0.977, 5.774, -13.756], [-0.972, 1.914, -13.758], [-1.967, 4.813, -13.731], [-5.721, 6.722, -13.728], [-1.445, 8.201, -12.693], [-6.244, 3.331, -12.692], [-0.511, 5.321, -12.651], [0.515, 2.366, -12.651], [1.518, 4.331, -12.599], [-1.514, 3.356, -12.599], [0.519, 7.245, -12.62], [-0.512, 0.444, -12.62], [-4.248, 2.45, -12.578], [-3.438, 9.084, -12.578], [-5.197, 5.307, -12.548], [-2.49, 6.226, -12.548], [-4.317, 7.179, -12.488], [2.397, 6.222, -12.531], [-2.393, 1.468, -12.532], [-3.373, 4.357, -12.487], [0.003, 3.844, -11.583], [-1.918, 9.614, -11.548], [-6.692, 4.736, -11.539], [-0.994, 6.799, -11.538], [1.928, 7.694, -11.373], [-4.805, 8.586, -11.246], [-3.844, 5.769, -11.178], [-2.878, 2.952, -11.242], [-0.618, 1.992, -10.051], [0.63, 5.698, -10.056], [-3.621, 10.52, -9.933], [-0.21, 8.706, -9.94], [-2.616, 7.744, -9.724], [-5.068, 3.797, -9.723], [-1.757, 4.941, -9.707], [-5.93, 6.605, -9.708], [-2.296, 1.84, -8.55], [2.302, 5.86, -8.549], [-5.736, 7.613, -7.528], [-1.952, 3.934, -7.527], [-1.978, 8.37, -7.484], [-5.712, 3.171, -7.484], [1.923, 7.697, -7.222], [-0.106, 7.692, -6.108], [-3.859, 3.854, -6.141], [-3.834, 7.685, -6.14], [-7.586, 3.849, -6.108], [0.002, 3.847, -6.178], [0.0, 9.616, -4.76], [-3.846, 5.77, -4.76], [-3.846, 9.616, -4.76], [0.0, 1.923, -4.76], [0.0, 5.77, -4.76], [1.923, 5.77, -3.4], [-1.923, 1.923, -3.4], [-1.923, 5.77, -3.4], [-1.923, 9.616, -3.4], [-5.77, 5.77, -3.4], [1.923, 7.693, -2.04], [-1.923, 3.846, -2.04], [-1.923, 7.693, -2.04], [-5.77, 3.846, -2.04], [-5.77, 7.693, -2.04], [-3.846, 7.693, -0.68], [-7.693, 3.846, -0.68], [0.0, 3.846, -0.68], [0.0, 7.693, -0.68], [-3.846, 3.846, -0.68], [-3.846, 9.616, 0.68], [0.0, 1.923, 0.68], [0.0, 5.77, 0.68], [0.0, 9.616, 0.68], [-3.846, 5.77, 0.68], [-1.923, 5.77, 2.04], [-1.923, 9.616, 2.04], [-5.77, 5.77, 2.04], [1.923, 5.77, 2.04], [-1.923, 1.923, 2.04], [-1.923, 7.693, 3.4], [-5.77, 3.846, 3.4], [-5.77, 7.693, 3.4], [1.923, 7.693, 3.4], [-1.923, 3.846, 3.4], [0.0, 3.846, 4.76], [0.0, 7.693, 4.76], [-3.846, 3.846, 4.76], [-3.846, 7.693, 4.76], [-3.846, 11.539, 4.76], [-5.656, 2.183, 6.947], [0.043, 5.717, 6.201], [0.221, 9.635, 6.026], [-3.999, 5.771, 6.227], [-3.993, 9.628, 6.038], [0.061, 1.916, 6.157], [-2.032, 5.599, 7.474], [-1.994, 7.843, 8.067], [-1.82, 1.881, 7.509], [-5.909, 5.822, 7.794], [1.865, 5.286, 7.773], [-3.473, 9.903, 8.574], [1.794, 7.518, 8.598], [-0.206, 6.14, 9.252], [1.056, 3.478, 9.608], [-1.656, 2.591, 9.766], [-0.899, 8.68, 9.953], [-2.559, 5.1, 9.85], [-3.496, 7.872, 9.984], [-5.884, 4.311, 9.699], [-0.518, -0.153, 10.263], [2.238, 5.247, 11.247], [1.171, 8.178, 11.316], [-3.73, 3.24, 11.229], [-4.632, 6.089, 11.305], [-0.698, 4.309, 11.456], [-2.621, 9.956, 11.414], [-1.731, 6.961, 11.643], [0.256, 1.665, 11.592], [1.685, 6.684, 12.484], [-5.055, 7.64, 12.501], [-4.126, 4.675, 12.52], [0.814, 4.8, 12.541], [-3.172, 1.889, 12.536], [-2.259, 3.762, 12.52], [-0.215, 7.62, 12.593], [-4.101, 9.536, 12.563], [-1.248, 0.986, 12.585], [-6.972, 3.842, 12.552], [-5.064, 2.808, 12.568], [-3.28, 6.572, 12.629], [-5.941, 5.769, 12.649], [-2.186, 8.536, 12.63], [-1.188, 5.587, 12.746], [-0.295, 2.996, 12.726], [3.116, 7.176, 13.691], [0.291, 6.198, 13.734], [1.23, 3.365, 13.758], [-3.651, 8.098, 13.738], [-1.754, 2.375, 13.754], [-5.55, 4.253, 13.732], [-0.734, 9.064, 13.742], [-2.718, 5.162, 13.759], [-5.072, 2.812, 14.883], [-0.252, 7.618, 14.887], [-1.223, 0.918, 14.873], [-4.106, 9.57, 14.858], [-3.15, 6.648, 14.888], [-2.192, 3.78, 14.927], [0.714, 4.772, 14.906], [-6.028, 5.719, 14.882], [-3.162, 1.86, 14.902], [1.709, 6.69, 14.881], [-6.997, 3.793, 14.882], [-2.191, 8.58, 14.882], [-1.216, 5.702, 14.873], [-0.255, 2.846, 14.884], [-5.046, 7.642, 14.914], [-4.143, 4.729, 14.913], [-1.702, 7.144, 16.026], [-0.734, 4.279, 16.039], [2.16, 5.245, 16.036], [-4.593, 6.188, 16.04], [-3.643, 3.297, 16.052], [1.187, 8.114, 16.031], [0.218, 1.392, 16.024], [-2.671, 10.036, 16.019], [-2.182, 8.592, 17.173], [-1.214, 5.716, 17.187], [1.663, 6.674, 17.183], [-5.066, 7.637, 17.182], [-4.11, 4.748, 17.191], [-3.15, 1.856, 17.188], [-0.252, 2.831, 17.183], [-6.992, 3.789, 17.174], [-0.26, 7.634, 17.184], [0.715, 4.756, 17.189], [-4.096, 9.558, 17.181], [-3.144, 6.674, 17.179], [-2.184, 3.792, 17.183], [-1.217, 0.903, 17.178], [-6.035, 5.711, 17.187], [-5.085, 2.821, 17.19], [-2.661, 5.242, 18.33], [-1.701, 2.346, 18.323], [1.19, 3.309, 18.34], [-5.555, 4.269, 18.338], [-0.75, 9.078, 18.339], [0.225, 6.197, 18.343], [3.105, 7.148, 18.326], [-3.623, 8.118, 18.326], [-3.142, 6.68, 19.467], [-2.169, 3.797, 19.458], [0.721, 4.753, 19.489], [-6.022, 5.711, 19.489], [-5.073, 2.83, 19.489], [-0.273, 7.636, 19.489], [-1.231, 0.896, 19.457], [-4.105, 9.554, 19.466], [-1.223, 5.728, 19.485], [-0.256, 2.819, 19.474], [-5.057, 7.634, 19.481], [-4.107, 4.772, 19.473], [-3.147, 1.877, 19.475], [1.672, 6.664, 19.488], [-6.992, 3.77, 19.472], [-2.191, 8.603, 19.48]]}, "structure_relaxed_in_r2scan": {"lattice_angstrom": [[3.846, 7.693, 0.0], [-7.693, 3.846, 0.0], [0.23, 2.343, 34.5]], "species": ["Ti", "Ti", "Ti", "Ti", "Ti", "Ti", "Ti", "Ti", "H", "H", "H", "H", "H", "H", "H", "H", "H", "H", "H", "H", "H", "H", "H", "H", "Ti", "Ti", "Ti", "Ti", "Ti", "Ti", "Ti", "Ti", "Si", "Si", "Si", "Si", "Si", "Si", "Si", "Si", "Si", "Si", "Si", "Si", "Si", "Si", "Si", "Si", "Si", "Si", "Si", "Si", "Si", "Si", "Si", "Si", "Si", "Si", "Si", "Si", "Si", "Si", "Si", "Si", "Si", "Si", "Si", "Si", "Si", "Si", "Si", "Si", "Si", "Si", "Si", "Si", "Si", "Si", "Si", "Si", "Si", "Si", "Si", "Si", "Si", "Si", "Si", "Si", "Si", "Si", "Si", "Si", "Si", "Si", "Si", "Si", "Si", "Si", "Si", "Si", "Si", "Si", "Si", "Ti", "Si", "Ti", "Si", "Si", "Si", "Si", "Si", "Si", "Si", "Ti", "Ti", "Ti", "Ti", "Ti", "Ti", "Ti", "Ti", "H", "H", "H", "H", "H", "H", "H", "H", "H", "H", "H", "H", "H", "H", "H", "H", "Ti", "Ti", "Ti", "Ti", "Ti", "Ti", "Ti", "Ti", "H", "H", "H", "H", "H", "H", "H", "H", "H", "H", "H", "H", "H", "H", "H", "H", "Ti", "Ti", "Ti", "Ti", "Ti", "Ti", "Ti", "Ti", "H", "H", "H", "H", "H", "H", "H", "H", "H", "H", "H", "H", "H", "H", "H", "H", "Ti", "Ti", "Ti", "Ti", "Ti", "Ti", "Ti", "Ti", "H", "H", "H", "H", "H", "H", "H", "H", "H", "H", "H", "H", "H", "H", "H", "H"], "cartesian_positions_angstrom": [[-3.866, 10.551, -13.845], [0.018, 8.68, -13.846], [-4.774, 3.862, -13.819], [-2.923, 7.673, -13.818], [0.967, 5.753, -13.838], [-0.959, 1.944, -13.838], [-1.956, 4.812, -13.812], [-5.732, 6.728, -13.812], [-1.452, 8.183, -12.744], [-6.244, 3.357, -12.74], [-0.506, 5.293, -12.701], [0.511, 2.406, -12.698], [1.492, 4.325, -12.652], [-1.483, 3.374, -12.651], [0.467, 7.221, -12.704], [-0.462, 0.478, -12.706], [-4.269, 2.444, -12.657], [-3.427, 9.094, -12.658], [-5.196, 5.311, -12.634], [-2.496, 6.226, -12.633], [-4.325, 7.19, -12.573], [2.401, 6.197, -12.643], [-2.399, 1.504, -12.648], [-3.368, 4.349, -12.577], [0.006, 3.854, -11.57], [-1.926, 9.614, -11.622], [-6.664, 4.785, -11.593], [-1.029, 6.76, -11.597], [1.928, 7.703, -11.578], [-4.827, 8.59, -11.328], [-3.848, 5.767, -11.274], [-2.864, 2.954, -11.336], [-0.637, 1.94, -10.059], [0.641, 5.774, -10.062], [-3.702, 10.577, -10.061], [-0.146, 8.663, -10.061], [-2.608, 7.834, -9.774], [-5.088, 3.696, -9.776], [-1.735, 4.892, -9.763], [-5.954, 6.651, -9.762], [-2.316, 1.826, -8.543], [2.317, 5.867, -8.541], [-5.74, 7.615, -7.54], [-1.953, 3.924, -7.54], [-1.991, 8.372, -7.494], [-5.702, 3.164, -7.494], [1.925, 7.694, -7.197], [-0.118, 7.693, -6.108], [-3.856, 3.858, -6.14], [-3.837, 7.682, -6.139], [-7.573, 3.847, -6.107], [-0.0, 3.846, -6.174], [0.0, 9.616, -4.76], [-3.846, 5.77, -4.76], [-3.846, 9.616, -4.76], [0.0, 1.923, -4.76], [0.0, 5.77, -4.76], [1.923, 5.77, -3.4], [-1.923, 1.923, -3.4], [-1.923, 5.77, -3.4], [-1.923, 9.616, -3.4], [-5.77, 5.77, -3.4], [1.923, 7.693, -2.04], [-1.923, 3.846, -2.04], [-1.923, 7.693, -2.04], [-5.77, 3.846, -2.04], [-5.77, 7.693, -2.04], [-3.846, 7.693, -0.68], [-7.693, 3.846, -0.68], [0.0, 3.846, -0.68], [0.0, 7.693, -0.68], [-3.846, 3.846, -0.68], [-3.846, 9.616, 0.68], [0.0, 1.923, 0.68], [0.0, 5.77, 0.68], [0.0, 9.616, 0.68], [-3.846, 5.77, 0.68], [-1.923, 5.77, 2.04], [-1.923, 9.616, 2.04], [-5.77, 5.77, 2.04], [1.923, 5.77, 2.04], [-1.923, 1.923, 2.04], [-1.923, 7.693, 3.4], [-5.77, 3.846, 3.4], [-5.77, 7.693, 3.4], [1.923, 7.693, 3.4], [-1.923, 3.846, 3.4], [0.0, 3.846, 4.76], [0.0, 7.693, 4.76], [-3.846, 3.846, 4.76], [-3.846, 7.693, 4.76], [-3.846, 11.539, 4.76], [-5.661, 2.256, 6.997], [0.011, 5.716, 6.192], [0.202, 9.635, 6.036], [-3.995, 5.775, 6.217], [-4.0, 9.632, 6.016], [0.066, 1.917, 6.174], [-2.044, 5.612, 7.498], [-1.937, 7.877, 8.1], [-1.832, 1.905, 7.528], [-5.881, 5.828, 7.817], [1.839, 5.266, 7.699], [-3.562, 9.852, 8.538], [1.795, 7.52, 8.556], [-0.199, 6.147, 9.249], [1.153, 3.5, 9.669], [-1.709, 2.566, 9.808], [-0.88, 8.688, 10.005], [-2.552, 5.082, 9.859], [-3.446, 7.908, 10.035], [-5.928, 4.283, 9.696], [-0.547, -0.172, 10.241], [2.257, 5.254, 11.342], [1.166, 8.137, 11.355], [-3.725, 3.234, 11.297], [-4.626, 6.061, 11.306], [-0.678, 4.307, 11.442], [-2.642, 9.99, 11.41], [-1.72, 6.958, 11.634], [0.244, 1.669, 11.554], [1.698, 6.684, 12.55], [-5.045, 7.616, 12.54], [-4.134, 4.671, 12.555], [0.794, 4.782, 12.572], [-3.166, 1.863, 12.569], [-2.228, 3.76, 12.553], [-0.23, 7.61, 12.611], [-4.079, 9.553, 12.602], [-1.227, 0.971, 12.588], [-6.968, 3.848, 12.576], [-5.077, 2.795, 12.588], [-3.241, 6.558, 12.634], [-5.961, 5.741, 12.637], [-2.172, 8.546, 12.63], [-1.175, 5.59, 12.735], [-0.276, 2.974, 12.721], [3.143, 7.179, 13.737], [0.289, 6.194, 13.752], [1.235, 3.336, 13.773], [-3.63, 8.08, 13.751], [-1.728, 2.362, 13.756], [-5.554, 4.246, 13.753], [-0.74, 9.058, 13.765], [-2.698, 5.154, 13.77], [-5.066, 2.809, 14.907], [-0.243, 7.619, 14.91], [-1.21, 0.912, 14.9], [-4.087, 9.557, 14.884], [-3.141, 6.64, 14.909], [-2.174, 3.77, 14.932], [0.722, 4.754, 14.914], [-6.02, 5.705, 14.91], [-3.147, 1.853, 14.911], [1.708, 6.683, 14.902], [-6.983, 3.786, 14.915], [-2.184, 8.574, 14.911], [-1.207, 5.691, 14.899], [-0.247, 2.833, 14.908], [-5.038, 7.624, 14.923], [-4.124, 4.725, 14.921], [-1.691, 7.128, 16.053], [-0.722, 4.267, 16.059], [2.174, 5.233, 16.046], [-4.581, 6.172, 16.064], [-3.626, 3.29, 16.065], [1.198, 8.111, 16.051], [0.227, 1.385, 16.061], [-2.657, 10.025, 16.052], [-2.173, 8.581, 17.206], [-1.206, 5.704, 17.217], [1.677, 6.666, 17.206], [-5.054, 7.628, 17.209], [-4.098, 4.737, 17.221], [-3.138, 1.851, 17.215], [-0.246, 2.824, 17.218], [-6.982, 3.779, 17.211], [-0.25, 7.626, 17.207], [0.725, 4.749, 17.208], [-4.091, 9.55, 17.21], [-3.134, 6.662, 17.211], [-2.173, 3.783, 17.213], [-1.212, 0.897, 17.214], [-6.021, 5.703, 17.217], [-5.068, 2.814, 17.214], [-2.649, 5.231, 18.371], [-1.694, 2.341, 18.367], [1.202, 3.306, 18.368], [-5.544, 4.258, 18.371], [-0.74, 9.064, 18.368], [0.238, 6.188, 18.366], [3.114, 7.139, 18.365], [-3.614, 8.105, 18.365], [-3.132, 6.674, 19.518], [-2.163, 3.793, 19.514], [0.73, 4.75, 19.521], [-6.013, 5.707, 19.522], [-5.068, 2.816, 19.522], [-0.263, 7.625, 19.522], [-1.22, 0.888, 19.51], [-4.098, 9.543, 19.513], [-1.211, 5.722, 19.521], [-0.245, 2.827, 19.515], [-5.052, 7.63, 19.522], [-4.097, 4.758, 19.516], [-3.142, 1.858, 19.514], [1.678, 6.656, 19.523], [-6.986, 3.769, 19.519], [-2.181, 8.59, 19.522]]}}, {"contact_face": "(101)", "contact_strains_percent": [5.4, -4.4], "area_angstrom2": 59.2, "formula": "H74Si66Ti44", "electron_barrier_eV": 0.26, "hole_barrier_eV": 0.86, "interface_energy_J_per_m2": 1.18, "rough_electron_barriers_at_the_semiconductors_upper_and_lower_faces_from_the_field_in_its_middle_eV": [0.06, 0.45], "depth_of_the_deepest_atom_whose_bonding_differs_from_the_bulks_angstrom": 5.5, "k_mesh": [4, 4, 1], "largest_force_eV_per_angstrom": 0.1, "relaxation_settled": true, "thickest_mixed_layer_angstrom": 1.2, "contact_atoms": 118, "contact_atoms_over_3.6_angstrom_from_the_semiconductors": 84, "structure_from_the_learned_potential": {"lattice_angstrom": [[-7.693, 0.0, 0.0], [-3.846, -7.693, 0.0], [4.403, 3.318, 37.345]], "species": ["Ti", "Ti", "Ti", "Ti", "Ti", "Ti", "Ti", "H", "H", "H", "H", "H", "H", "H", "H", "H", "H", "H", "H", "H", "H", "Ti", "Ti", "Ti", "Ti", "Ti", "Ti", "Ti", "H", "H", "H", "H", "Si", "Si", "Si", "Si", "Si", "Si", "Si", "Si", "Si", "Si", "Si", "Si", "Si", "Si", "Si", "Si", "Si", "Si", "Si", "Si", "Si", "Si", "Si", "Si", "Si", "Si", "Si", "Si", "Si", "Si", "Si", "Si", "Si", "Si", "Si", "Si", "Si", "Si", "Si", "Si", "Si", "Si", "Si", "Si", "Si", "Si", "Si", "Si", "Si", "Si", "Si", "Si", "Si", "Si", "Si", "Si", "Si", "Si", "Si", "Si", "Ti", "Ti", "Si", "Si", "Si", "Si", "Si", "Si", "Ti", "Ti", "Ti", "Ti", "Ti", "Ti", "Ti", "H", "H", "H", "H", "H", "H", "H", "H", "H", "H", "H", "H", "H", "H", "Ti", "Ti", "Ti", "Ti", "Ti", "Ti", "Ti", "H", "H", "H", "H", "H", "H", "H", "H", "H", "H", "H", "H", "H", "H", "Ti", "Ti", "Ti", "Ti", "Ti", "Ti", "Ti", "H", "H", "H", "H", "H", "H", "H", "H", "H", "H", "H", "H", "H", "H", "Ti", "Ti", "Ti", "Ti", "Ti", "Ti", "Ti", "H", "H", "H", "H", "H", "H", "H", "H", "H", "H", "H", "H", "H", "H"], "cartesian_positions_angstrom": [[-5.19, -5.531, -16.038], [-7.993, -6.602, -16.033], [-7.447, -3.324, -16.024], [-4.672, -2.217, -16.009], [-1.927, -1.152, -15.991], [-6.906, -0.025, -15.941], [-2.493, -4.431, -15.932], [-6.253, -7.043, -15.48], [-5.707, -3.745, -15.453], [-5.152, -0.423, -15.351], [-8.449, -4.841, -15.311], [-7.905, -1.564, -15.303], [-2.968, -2.653, -15.291], [-3.502, -5.94, -15.25], [-7.463, -3.381, -14.147], [-5.129, -5.543, -14.13], [-7.93, -6.637, -14.13], [-4.642, -2.193, -14.088], [-1.913, -1.219, -14.058], [-6.922, -0.053, -13.992], [-2.524, -4.444, -13.976], [-6.143, -7.078, -13.627], [-5.729, -3.752, -13.567], [-5.144, -0.392, -13.476], [-2.981, -2.67, -13.378], [-8.434, -4.872, -13.388], [-7.87, -1.658, -13.359], [-3.511, -5.942, -13.249], [-6.681, -5.358, -13.076], [-6.106, -1.918, -12.86], [-8.992, -3.121, -12.717], [-9.46, -6.374, -12.66], [-4.698, -7.648, -11.524], [-4.394, -3.921, -11.448], [-3.367, -0.048, -11.45], [-7.025, -3.811, -11.352], [-7.719, -1.855, -10.252], [-3.798, -1.979, -10.216], [-3.914, -5.83, -10.208], [-7.66, -5.768, -10.186], [-9.628, -5.766, -8.898], [-5.766, -1.822, -8.897], [-1.905, -2.001, -8.827], [-5.788, -5.768, -8.775], [-5.777, -3.785, -7.508], [-9.597, -7.652, -7.486], [-1.919, -0.038, -7.477], [-9.62, -3.89, -7.467], [-7.682, -0.002, -6.125], [-3.838, -0.001, -6.116], [-7.688, -3.848, -6.123], [-3.859, -3.838, -6.125], [-3.846, -5.77, -4.76], [-7.693, -5.77, -4.76], [-7.693, -1.923, -4.76], [-3.846, -1.923, -4.76], [-5.77, -1.923, -3.4], [-1.923, -1.923, -3.4], [-5.77, -5.77, -3.4], [-9.616, -5.77, -3.4], [-5.77, 0.0, -2.04], [-1.923, 0.0, -2.04], [-5.77, -3.846, -2.04], [-9.616, -3.846, -2.04], [-3.846, -3.846, -0.68], [-7.693, -3.846, -0.68], [0.0, 0.0, -0.68], [-3.846, 0.0, -0.68], [-3.846, -1.923, 0.68], [-7.693, -1.923, 0.68], [-3.846, -5.77, 0.68], [-7.693, -5.77, 0.68], [-9.616, -5.77, 2.04], [-5.77, -5.77, 2.04], [-5.77, -1.923, 2.04], [-1.923, -1.923, 2.04], [-9.616, -3.846, 3.4], [-5.77, -3.846, 3.4], [-5.77, 0.0, 3.4], [-1.923, 0.0, 3.4], [-3.846, 0.0, 4.76], [0.0, 0.0, 4.76], [-3.846, -3.846, 4.76], [-7.693, -3.846, 4.76], [-7.654, -5.773, 6.121], [-3.865, -5.768, 6.05], [-3.798, -1.918, 6.082], [-7.729, -1.914, 6.22], [-5.64, -1.962, 7.458], [-9.693, -5.5, 7.428], [-2.12, -1.712, 7.707], [-5.648, -5.748, 7.554], [-7.755, -7.228, 8.283], [-7.656, -2.251, 9.018], [-2.287, -3.67, 9.038], [-1.466, 0.097, 9.126], [-5.519, -3.964, 9.08], [-10.454, -6.706, 9.266], [-7.872, -4.948, 9.397], [-5.358, -1.067, 9.62], [-2.931, -1.415, 10.812], [-3.606, -4.727, 10.993], [-6.226, -5.877, 11.122], [-7.739, -0.379, 11.186], [-8.872, -6.794, 11.251], [-8.62, -3.579, 11.349], [-5.782, -2.667, 11.391], [-3.924, -2.922, 11.671], [-7.181, -7.431, 11.746], [-4.482, -6.284, 11.75], [-1.286, -1.757, 11.754], [-9.588, -5.136, 11.833], [-6.835, -4.156, 11.861], [-6.056, -0.758, 11.922], [-2.93, -1.449, 12.941], [-3.492, -4.762, 12.992], [-6.226, -5.877, 13.05], [-7.842, -0.359, 13.106], [-8.96, -6.956, 13.143], [-8.433, -3.656, 13.215], [-5.664, -2.586, 13.242], [-4.496, -6.273, 13.683], [-7.228, -7.408, 13.687], [-3.888, -2.976, 13.642], [-1.221, -1.846, 13.696], [-9.483, -5.167, 13.751], [-6.703, -4.114, 13.778], [-6.136, -0.786, 13.795], [-4.944, -4.494, 14.35], [-1.665, -0.085, 14.349], [-4.387, -1.22, 14.358], [-7.741, -5.631, 14.376], [-10.482, -6.692, 14.379], [-2.217, -3.376, 14.367], [-7.194, -2.306, 14.401], [-7.208, -7.433, 15.608], [-4.458, -6.324, 15.606], [-9.402, -5.232, 15.651], [-6.655, -4.132, 15.666], [-3.906, -3.03, 15.58], [-1.158, -1.931, 15.621], [-6.108, -0.837, 15.681], [-4.376, -1.263, 16.265], [-1.633, -0.149, 16.254], [-10.433, -6.741, 16.279], [-7.676, -5.66, 16.273], [-4.921, -4.546, 16.258], [-2.186, -3.444, 16.259], [-7.136, -2.354, 16.289], [-8.7, -7.176, 16.907], [-5.942, -6.069, 16.9], [-3.202, -4.963, 16.901], [-8.157, -3.877, 16.906], [-5.397, -2.776, 16.914], [-2.648, -1.67, 16.888], [-7.608, -0.571, 16.91], [-4.339, -1.315, 18.174], [-1.576, -0.209, 18.164], [-10.374, -6.809, 18.182], [-7.627, -5.714, 18.179], [-4.882, -4.604, 18.172], [-2.127, -3.514, 18.166], [-7.077, -2.415, 18.189], [-5.359, -2.83, 18.826], [-2.604, -1.73, 18.79], [-7.544, -0.634, 18.816], [-8.653, -7.232, 18.815], [-5.899, -6.122, 18.813], [-3.153, -5.026, 18.808], [-8.095, -3.939, 18.81], [-5.82, -1.056, 19.483], [-6.918, -7.648, 19.425], [-4.173, -6.549, 19.437], [-9.12, -5.451, 19.445], [-6.371, -4.353, 19.478], [-3.624, -3.247, 19.421], [-8.571, -2.156, 19.415], [-5.329, -2.883, 20.734], [-2.54, -1.785, 20.689], [-7.476, -0.678, 20.715], [-8.622, -7.302, 20.719], [-5.856, -6.168, 20.716], [-3.097, -5.077, 20.707], [-8.045, -4.006, 20.702]]}, "structure_relaxed_in_r2scan": {"lattice_angstrom": [[-7.693, 0.0, 0.0], [-3.846, -7.693, 0.0], [4.504, 3.396, 37.352]], "species": ["Ti", "Ti", "Ti", "Ti", "Ti", "Ti", "Ti", "H", "H", "H", "H", "H", "H", "H", "H", "H", "H", "H", "H", "H", "H", "Ti", "Ti", "Ti", "Ti", "Ti", "Ti", "Ti", "H", "H", "H", "H", "Si", "Si", "Si", "Si", "Si", "Si", "Si", "Si", "Si", "Si", "Si", "Si", "Si", "Si", "Si", "Si", "Si", "Si", "Si", "Si", "Si", "Si", "Si", "Si", "Si", "Si", "Si", "Si", "Si", "Si", "Si", "Si", "Si", "Si", "Si", "Si", "Si", "Si", "Si", "Si", "Si", "Si", "Si", "Si", "Si", "Si", "Si", "Si", "Si", "Si", "Si", "Si", "Si", "Si", "Si", "Si", "Si", "Si", "Si", "Si", "Ti", "Ti", "Si", "Si", "Si", "Si", "Si", "Si", "Ti", "Ti", "Ti", "Ti", "Ti", "Ti", "Ti", "H", "H", "H", "H", "H", "H", "H", "H", "H", "H", "H", "H", "H", "H", "Ti", "Ti", "Ti", "Ti", "Ti", "Ti", "Ti", "H", "H", "H", "H", "H", "H", "H", "H", "H", "H", "H", "H", "H", "H", "Ti", "Ti", "Ti", "Ti", "Ti", "Ti", "Ti", "H", "H", "H", "H", "H", "H", "H", "H", "H", "H", "H", "H", "H", "H", "Ti", "Ti", "Ti", "Ti", "Ti", "Ti", "Ti", "H", "H", "H", "H", "H", "H", "H", "H", "H", "H", "H", "H", "H", "H"], "cartesian_positions_angstrom": [[-5.224, -5.542, -16.046], [-8.029, -6.614, -16.03], [-7.483, -3.341, -16.034], [-4.716, -2.23, -16.02], [-1.978, -1.16, -15.992], [-6.964, -0.038, -15.939], [-2.536, -4.442, -15.95], [-6.293, -7.037, -15.47], [-5.753, -3.751, -15.445], [-5.213, -0.428, -15.365], [-8.505, -4.854, -15.316], [-7.963, -1.586, -15.308], [-3.009, -2.657, -15.296], [-3.542, -5.942, -15.262], [-7.463, -3.386, -14.153], [-5.147, -5.523, -14.118], [-7.928, -6.644, -14.126], [-4.655, -2.199, -14.086], [-1.918, -1.2, -14.042], [-6.94, -0.054, -13.998], [-2.517, -4.425, -13.988], [-6.123, -7.071, -13.638], [-5.735, -3.755, -13.583], [-5.171, -0.416, -13.514], [-2.977, -2.657, -13.387], [-8.429, -4.873, -13.389], [-7.858, -1.659, -13.372], [-3.508, -5.94, -13.269], [-6.679, -5.353, -12.994], [-6.12, -1.92, -12.811], [-9.01, -3.125, -12.675], [-9.476, -6.386, -12.665], [-4.681, -7.637, -11.548], [-4.367, -3.922, -11.496], [-3.344, -0.043, -11.463], [-6.995, -3.776, -11.366], [-7.72, -1.831, -10.252], [-3.771, -1.992, -10.215], [-3.9, -5.823, -10.223], [-7.678, -5.765, -10.206], [-9.628, -5.76, -8.886], [-5.757, -1.821, -8.91], [-1.89, -2.0, -8.814], [-5.785, -5.769, -8.798], [-5.776, -3.786, -7.527], [-9.584, -7.656, -7.488], [-1.913, -0.031, -7.483], [-9.614, -3.886, -7.458], [-7.676, -0.001, -6.13], [-3.828, 0.0, -6.115], [-7.678, -3.849, -6.123], [-3.863, -3.839, -6.129], [-3.846, -5.77, -4.76], [-7.693, -5.77, -4.76], [-7.693, -1.923, -4.76], [-3.846, -1.923, -4.76], [-5.77, -1.923, -3.4], [-1.923, -1.923, -3.4], [-5.77, -5.77, -3.4], [-9.616, -5.77, -3.4], [-5.77, 0.0, -2.04], [-1.923, 0.0, -2.04], [-5.77, -3.846, -2.04], [-9.616, -3.846, -2.04], [-3.846, -3.846, -0.68], [-7.693, -3.846, -0.68], [0.0, 0.0, -0.68], [-3.846, 0.0, -0.68], [-3.846, -1.923, 0.68], [-7.693, -1.923, 0.68], [-3.846, -5.77, 0.68], [-7.693, -5.77, 0.68], [-9.616, -5.77, 2.04], [-5.77, -5.77, 2.04], [-5.77, -1.923, 2.04], [-1.923, -1.923, 2.04], [-9.616, -3.846, 3.4], [-5.77, -3.846, 3.4], [-5.77, 0.0, 3.4], [-1.923, 0.0, 3.4], [-3.846, 0.0, 4.76], [0.0, 0.0, 4.76], [-3.846, -3.846, 4.76], [-7.693, -3.846, 4.76], [-7.65, -5.779, 6.108], [-3.849, -5.759, 6.078], [-3.822, -1.911, 6.11], [-7.765, -1.924, 6.175], [-5.733, -2.018, 7.408], [-9.668, -5.506, 7.481], [-2.071, -1.767, 7.667], [-5.676, -5.747, 7.563], [-7.772, -7.217, 8.374], [-7.626, -2.256, 9.068], [-2.296, -3.687, 9.068], [-1.486, 0.059, 9.131], [-5.543, -4.008, 9.129], [-10.477, -6.737, 9.314], [-7.885, -4.973, 9.443], [-5.33, -1.14, 9.58], [-2.962, -1.472, 10.804], [-3.632, -4.799, 11.012], [-6.273, -5.971, 11.153], [-7.791, -0.429, 11.19], [-8.902, -6.883, 11.256], [-8.657, -3.646, 11.386], [-5.849, -2.694, 11.374], [-3.985, -2.986, 11.663], [-7.209, -7.503, 11.746], [-4.512, -6.337, 11.758], [-1.299, -1.819, 11.756], [-9.596, -5.216, 11.83], [-6.864, -4.216, 11.882], [-6.091, -0.809, 11.913], [-2.929, -1.51, 12.941], [-3.503, -4.809, 12.985], [-6.23, -5.931, 13.057], [-7.865, -0.4, 13.09], [-8.966, -7.006, 13.133], [-8.447, -3.718, 13.216], [-5.674, -2.635, 13.21], [-4.504, -6.309, 13.694], [-7.246, -7.449, 13.692], [-3.906, -3.024, 13.644], [-1.224, -1.904, 13.7], [-9.5, -5.214, 13.746], [-6.72, -4.153, 13.78], [-6.17, -0.818, 13.786], [-4.968, -4.529, 14.353], [-1.684, -0.13, 14.337], [-4.42, -1.252, 14.347], [-7.757, -5.661, 14.375], [-10.497, -6.73, 14.375], [-2.24, -3.422, 14.37], [-7.199, -2.34, 14.402], [-7.197, -7.441, 15.606], [-4.451, -6.335, 15.612], [-9.398, -5.241, 15.643], [-6.645, -4.138, 15.659], [-3.903, -3.04, 15.583], [-1.154, -1.947, 15.619], [-6.099, -0.846, 15.665], [-4.373, -1.261, 16.262], [-1.63, -0.161, 16.25], [-10.433, -6.75, 16.278], [-7.673, -5.655, 16.27], [-4.918, -4.552, 16.264], [-2.193, -3.451, 16.264], [-7.137, -2.352, 16.293], [-8.7, -7.169, 16.91], [-5.948, -6.07, 16.905], [-3.206, -4.967, 16.905], [-8.159, -3.872, 16.909], [-5.4, -2.768, 16.913], [-2.655, -1.67, 16.894], [-7.608, -0.571, 16.914], [-4.308, -1.282, 18.17], [-1.552, -0.182, 18.159], [-10.346, -6.777, 18.177], [-7.598, -5.681, 18.175], [-4.854, -4.576, 18.174], [-2.1, -3.485, 18.168], [-7.048, -2.38, 18.186], [-5.336, -2.791, 18.826], [-2.579, -1.699, 18.794], [-7.522, -0.595, 18.815], [-8.626, -7.192, 18.815], [-5.876, -6.087, 18.807], [-3.128, -4.996, 18.808], [-8.065, -3.9, 18.81], [-5.8, -1.011, 19.478], [-6.901, -7.608, 19.43], [-4.154, -6.503, 19.444], [-9.098, -5.41, 19.455], [-6.349, -4.314, 19.482], [-3.607, -3.212, 19.434], [-8.549, -2.114, 19.423], [-5.268, -2.826, 20.741], [-2.481, -1.726, 20.7], [-7.421, -0.614, 20.714], [-8.557, -7.23, 20.729], [-5.8, -6.11, 20.719], [-3.044, -5.014, 20.704], [-7.99, -3.942, 20.705]]}}], "notes_on_the_results": {"notes": ["at electron barriers under 0.11 eV the Fermi level is inside r²SCAN's own conduction band, whose electrons may hold the barrier up", "in 1 of its 4 cells the two crystals have mixed, so the interface isn't abrupt: the barrier there is that of the mixed layer found, and not of the contact's own crystal and face, and the interface energy includes the heat of that reaction, as far as this thin cell and short search let it go", "the search could add or remove atoms at the chemical potentials given, as if from a reservoir, and the interface energy includes what that gained; had the two crystals been their only source, with pure elements left over, the same cells would give 1.83 J/m², or less if those elements reacted in turn", "the learned potential has this contact's own cell up to 6% from r²SCAN's, so its choice of cells, and the strain energy that the interface energy rests on, are less sure"]}, "run_times": ["structure search with the learned potential PET-MAD, 8 runs (124 to 264 atoms): 637 to 1,724 s each on 16 vCPUs (AMD EPYC).", "r²SCAN relaxation in our DFT code, 4 runs (124 to 209 atoms): 55 to 164 s each on 16 vCPUs (AMD EPYC).", "r²SCAN single point in our DFT code (124 atoms): 372 s on 16 vCPUs (Intel Xeon).", "r²SCAN single point in our DFT code, 3 runs (124 to 209 atoms): 118 to 153 s each on 16 vCPUs (AMD EPYC, Intel Xeon)."]}